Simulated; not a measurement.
{"formula": "CoGa2Se4", "space_group": "I-4", "property": "infrared spectrum", "method": {"name": "r²SCAN, from the harmonic vibrations at Γ and the Born charges, with those charges from Berry phases, and with the electronic permittivity in PBEsol+U (U = 3.32 eV on Co)", "program": "dft", "known_error": "In our tests of r²SCAN on 200 measured infrared and Raman lines of 41 crystals, half of the frequencies were within 1.6% and nine in ten within 7%, soft ones worst, but no intensity was compared with a measurement; none of those tests was on a magnet."}, "notes": ["By symmetry, the optical modes are 3A, seen in Raman spectra alone; and 5B + 5E, seen in both Raman and infrared spectra.", "Only a few kinds of bond are examined in naming a mode's motion, so it may also stretch others.", "The magnetic order has less symmetry than the atoms, and the modes are averaged over its domains, so any splitting that it causes is left out.", "The lines are at their harmonic, transverse frequencies. Stability away from Γ wasn't calculated. Intensities are areas, averaged over directions and for a mole of the formula as it's written. A relative one has the largest as 100, and is null where symmetry forbids the line. Brackets give the direction of the field that is absorbed. Only the main shares of the kinetic energy are given.", "The remaining notes are on the crystal's structure and ground state.", "r²SCAN can choose the wrong magnetic order, or give one to a crystal that really has none."], "caution": "Some of these results are doubtful; see the notes after them.", "structure": {"cell": {"a": 5.534, "c": 10.927}, "sites": [["Co", "2a", 0, 0, 0], ["Ga", "2b", 0, 0, 0.5], ["Ga", "2c", 0, 0.5, 0.25], ["Se", "8g", 0.2387, 0.2596, 0.8698]], "relaxed_in": "r²SCAN", "starting_structure": "a calculated one from the Alexandria database"}, "values": {"infrared_active_lines": 10, "strongest_line_cm-1": 245, "its_intensity_km_per_mol": 396, "total_intensity_km_per_mol": 1156, "highest_polar_longitudinal_frequency_cm-1": 268, "lines": [{"frequency_cm-1": 88, "symmetry": "E (⊥ c)", "relative_intensity": 0, "raman_active": true, "kinetic_energy": "Se 67%, Ga 22%"}, {"frequency_cm-1": 101, "symmetry": "B (∥ c)", "relative_intensity": 6, "raman_active": true, "kinetic_energy": "Se 44%, Ga 31%, Co 25%"}, {"frequency_cm-1": 106, "symmetry": "E (⊥ c)", "relative_intensity": 2, "raman_active": true, "kinetic_energy": "Se 53%, Ga 36%"}, {"frequency_cm-1": 128, "symmetry": "B (∥ c)", "relative_intensity": 7, "raman_active": true, "kinetic_energy": "Se 62%, Ga 37%"}, {"frequency_cm-1": 139, "symmetry": "A", "relative_intensity": null, "raman_active": true, "kinetic_energy": "Se 100%"}, {"frequency_cm-1": 181, "symmetry": "A", "relative_intensity": null, "raman_active": true, "kinetic_energy": "Se 100%"}, {"frequency_cm-1": 202, "symmetry": "A", "relative_intensity": null, "raman_active": true, "kinetic_energy": "Se 100%", "motion": "stretches Ga–Se"}, {"frequency_cm-1": 220, "symmetry": "E (⊥ c)", "relative_intensity": 4, "raman_active": true, "kinetic_energy": "Co 57%, Se 28%, Ga 15%", "motion": "stretches Co–Se"}, {"frequency_cm-1": 229, "symmetry": "B (∥ c)", "relative_intensity": 40, "raman_active": true, "kinetic_energy": "Ga 49%, Se 48%", "motion": "stretches Ga–Se"}, {"frequency_cm-1": 236, "symmetry": "E (⊥ c)", "relative_intensity": 93, "raman_active": true, "kinetic_energy": "Se 51%, Ga 41%", "motion": "stretches Ga–Se"}, {"frequency_cm-1": 243, "symmetry": "B (∥ c)", "relative_intensity": 0, "raman_active": true, "kinetic_energy": "Se 58%, Ga 22%, Co 21%", "motion": "stretches Co–Se and Ga–Se"}, {"frequency_cm-1": 245, "symmetry": "E (⊥ c)", "relative_intensity": 100, "raman_active": true, "kinetic_energy": "Ga 59%, Se 39%", "motion": "stretches Ga–Se"}, {"frequency_cm-1": 250, "symmetry": "B (∥ c)", "relative_intensity": 39, "raman_active": true, "kinetic_energy": "Co 38%, Ga 36%, Se 27%", "motion": "stretches Ga–Se and Co–Se"}]}, "ground_state": {"method": "r²SCAN", "program": "dft", "energy_above_hull_meV_per_atom": 0, "magnetic_order": "antiferromagnetic"}, "notes_on_the_results": {"notes": ["Those differ slightly, which adds to the error of any difference between the runs, and can by itself fail a check.", "HSE06 gave no electronic permittivity. The response to a field didn't converge with the k-points of our usual mesh, and no finer one was run. So PBEsol stood in for HSE06, with a U of 3.32 eV on Co. In our tests PBEsol+U's value was 8 to 34% above HSE06's in seven magnets, and 81% in one with a narrow gap, so it doesn't compare well with another crystal's in HSE06.", "The second strongest line, at 236 cm⁻¹, is 93% as strong as the strongest, so a small error could make them change places.", "The Born charges, as means over directions and each element's atoms, are 1.41 for Co, 2.61 for Ga and −1.66 for Se. A line's dipole needn't follow from the mean Born charges, since their principal values run from 0.99 to 1.62 for Co, from 2.20 to 3.19 for Ga and from −2.16 to −0.80 for Se.", "The remaining notes are on the crystal's structure and ground state.", "Without a U, the gap in r²SCAN of a compound with moments on an open d shell can be several times too narrow."]}, "run_times": {"this_property": ["r²SCAN finite-difference Γ-point phonons with their ground state (14 atoms, 80 k-points, spin-polarised): 15 min on 16 vCPUs (AMD EPYC).", "r²SCAN single point with Berry-phase polarisation, 43 runs (14 atoms, 168 k-points, spin-polarised): 41 s to 2.0 min each on 16 vCPUs (AMD EPYC), summing to 51 min.", "HSE06 single point (14 atoms, 32 k-points, spin-polarised): 65 s on 16 vCPUs (AMD EPYC).", "HSE06 DFPT permittivity and Born charges with their ground state (14 atoms, 32 k-points, spin-polarised): 1.8 h on 32 vCPUs (AMD EPYC).", "PBEsol+U single point, 4 runs (14 atoms, spin-polarised): from 16 s (18 k-points, light settings) to 27 s (32 k-points) on 4 vCPUs (AMD EPYC), summing to 86 s.", "PBEsol+U single point (14 atoms, 126 k-points, spin-polarised): 30 s on 16 vCPUs (AMD EPYC).", "PBEsol+U search for the lowest filling of the orbitals, 2 runs (14 atoms, 12 k-points, spin-polarised, light settings): 26 to 27 s each on 4 vCPUs (AMD EPYC).", "PBEsol+U single point with band energies, 2 runs (14 atoms, 126 k-points, spin-polarised): 41 s (bands at 52 k-points) and 72 s (bands at 130 k-points) on 16 vCPUs (AMD EPYC).", "PBEsol+U DFPT permittivity and Born charges with their ground state (14 atoms, 32 k-points, spin-polarised): 6.2 min on 16 vCPUs (AMD EPYC).", "PBEsol+U DFPT permittivity and Born charges with their ground state (14 atoms, 80 k-points, further k-points of its own for the field's response, spin-polarised): 3.2 min on 16 vCPUs (AMD EPYC).", "Together these used 78 vCPU-hours."]}}